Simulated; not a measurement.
{"formula": "SnGeSe4", "space_group": "P-42c", "property": "Mössbauer parameters", "of": {"nucleus": "119Sn"}, "method": {"name": "r²SCAN+rVV10", "program": "dft", "known_error": "In our tests its isomer shifts missed 27 measured ones by 0.12 mm/s on average, and its splittings were typically a quarter off, and too large for tin(II)."}, "notes": ["The parameters are for atoms at rest. Velocities are for the γ ray of 23.87 keV. The splitting has the sign of eQVzz, for the excited level's tabulated quadrupole moment Q of −132 mb (Stone, IAEA, INDC(NDS)-0833, 2021).", "The isomer shift is against CaSnO₃ or SnO₂, from the density at the nucleus by a straight line that is fitted to the measured shifts of 27 sites. How well it ranks similar crystals hasn't been tested.", "Spin–orbit coupling is left out, which can move the gradients at and beside Sn. In our tests it moved some heavy elements' by next to nothing, and Bi's in Bi₂Se₃ by over half."], "caution": "The crystal's structure or ground state is in some doubt; see the notes after the results.", "values": {"sites": {"Sn": {"isomer_shift_mm_per_s": 1.62, "quadrupole_splitting_mm_per_s": -0.32, "Vzz_1e21_V_per_m2": 3.85, "asymmetry": 0, "Vzz_axis": "along c"}}}, "structure": {"cell": {"a": 5.866, "c": 9.937}, "sites": [["Sn", "2e", 0, 0, 0], ["Ge", "2b", 0.5, 0, 0.25], ["Se", "8n", 0.2611, 0.2757, 0.6258]], "relaxed_in": "r²SCAN+rVV10", "starting_structure": "a calculated one from the Alexandria database"}, "ground_state": {"method": "r²SCAN+rVV10", "program": "dft", "energy_above_hull_meV_per_atom": 39, "magnetic_order": "none"}, "notes_on_the_results": {"notes": ["By Löwdin's projections, Sn's valence shell holds 1.27 s and 2.03 p electrons, of which the p orbital along the axis of Vzz holds 0.67 electrons, and the two across it 0.68 each on average. These counts move charge from anions to cations, so they compare only between sites with like neighbours, and to about 0.03 electron. In our tests an imbalance of under 0.2 electron followed the gradient poorly. In a few test crystals an s electron was worth about +3.6 mm/s of shift, and a p electron −0.4.", "The remaining notes are on the crystal's structure and ground state.", "At its size, the gap in r²SCAN+rVV10 is typically 20 to 40% too narrow, by our tests, and can be under half the real one."]}, "run_times": {"this_property": ["r²SCAN+rVV10 single point with electric field gradients (12 atoms, 128 k-points): 69 s on 4 vCPUs (AMD EPYC).", "r²SCAN+rVV10 single point (12 atoms, 128 k-points): 42 s on 4 vCPUs (AMD EPYC).", "Together these used 7.4 vCPU-minutes."]}}